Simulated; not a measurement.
{"formula": "SnP", "space_group": "P4/mmm", "property": "optical response and colour of a metal", "method": {"name": "r²SCAN", "program": "dft", "known_error": "In our tests on 21 metals, its reflectance near 633 nm missed the measured one by 4 percentage points in the median, but by 19 to 28 in copper, TiN and AuAl₂, and in an earlier test by 38 in VN."}, "notes": ["The spectrum is that of independent particles, without local fields or spin–orbit coupling. The free electrons' damping isn't calculated, but taken as 0.1 eV. The transitions between bands are smeared by 0.1 eV, and their lifetimes, which would smooth peaks and dips, are left out.", "A reflectance is a flat surface's at normal incidence, and the colour is that of its mirror reflection in daylight. They and ε are means over polarisations. The film is free-standing and has that mean ε, and the sunlight is AM1.5G. The sphere is far smaller than the wavelength, and a value for a range is a mean over photon energy.", "The lowest plasmon is taken as the first energy at which ε₁ rises through zero with an ε₂ under 2, or under 5 if that zero is sharp. The strongest peak of energy loss can lie far higher. Over 8 eV ε₁ often grazes zero, so the plasmon can be many eV wide, and another zero could have counted. Its energy hasn't been tested against measurement."], "caution": "The crystal's structure or ground state is in some doubt; see the notes after the results.", "structure": {"cell": {"a": 3.926, "c": 5.971}, "sites": [["Sn", "2g", 0, 0, 0.2458], ["P", "2h", 0.5, 0.5, 0.3187]], "relaxed_in": "r²SCAN", "starting_structure": "a calculated one from the Alexandria database"}, "values": {"unscreened_plasma_energy_of_free_electrons_eV": 5.25, "least_unscreened_plasma_energy_over_polarisations_eV": 4.11, "polarisation_of_plasmon_and_onset": "across c", "lowest_plasmon_eV": 16.08, "interband_onset_eV": null, "reflectance_percent": {"450 nm": 71, "550 nm": 63, "633 nm": 61, "650 nm": 60}, "permittivity_at_633_nm": {"ε1": 7.6, "ε2": 44}, "interband_ε2": {"0.5 eV": 5.6, "0.75 eV": 2.4, "1 eV": 3.1, "1.25 eV": 13, "1.5 eV": 41, "2 eV": 44, "3 eV": 16, "5 eV": 6.8}, "colour_CIELAB": {"L*": 84, "a*": 1, "b*": -5, "C*": 5}, "sunlight_absorbed_by_an_opaque_piece_percent": 39, "daylight_through_a_10_nm_film_percent": 10, "width_of_hyperbolic_range_eV": 0.0, "absorption_of_a_small_sphere_in_water_um2_per_um3": {"400 to 700 nm": 7.9, "700 to 1350 nm": 2.8}, "mean_interband_ε2_from_800_to_2500_nm": 12}, "ground_state": {"method": "r²SCAN", "program": "dft", "energy_above_hull_meV_per_atom": 58, "magnetic_order": "none"}, "notes_on_the_results": {"notes": ["The free electrons' plasma energy is 5.25 eV (5.7 across c and 4.1 along c). The plasmon is given for light polarised across c, where the crystal conducts best. That polarisation's ε₁ first rises through zero at 0.93 eV, but with an ε₂ of 6.8 that is too damped to count as a plasmon. The lowest zero that is sharp, or has little loss, is the plasmon at 16.08 eV. By axis, the lowest plasmons are: none under 8 eV (a zero at 0.93 eV is too damped) across c and 0.83 eV along c.", "Up to 8 eV, the mean ε₂ of the transitions between bands has a local peak of 44 at 2.0 eV. For light polarised across c, the ε₂ of the transitions between bands is already over 1 at 0.3 eV, the lowest energy that is looked at, so no onset is given. A clear window, in which it stays under 1 just above the plasmon, is looked for only where the plasmon lies under 5 eV.", "At 633 nm, by axis, ε is 5.1 + 55i across c and 13 + 21i along c. Depending on the polarisation, it reflects 67% across c and 50% along c, a contrast of 18 points by the unrounded values.", "Between 0.5 and 5 eV, a small sphere of it in water absorbs with its most prominent peak at 0.90 eV, where its cross-section for each volume is 11 μm² per μm³ and ε is −3.6 + 6.9i for the polarisation that absorbs most. By 5 eV that cross-section has risen further, to 74. The sphere's plasmon needs ε₁ near −3.5 and a small ε₂.", "From 2.01 eV to 2.67 eV, ε₁ is negative for one polarisation and positive for another, and that is the widest of several such stretches. But to count as hyperbolic it has to be larger in size than ε₂ in both, and no such range is 0.05 eV wide. Within that stretch it comes nearest at 2.43 eV, where ε is −16 + 41i across c and 11 + 28i along c.", "The remaining notes are on the crystal's structure and ground state.", "The crystal lies 58 meV per atom above another structure of this formula, one from our own calculations in space group P-3.", "Another structure of this formula, a measured one (COD 4343767) in space group I4mm, lies 17 meV per atom below the crystal."]}, "run_times": {"this_property": ["r²SCAN single point with independent-particle optics (4 atoms, 640 k-points, 320-point k-mesh for the optics, 47 bands, k·p interpolation between the k-points): 28 s on 4 vCPUs (Intel Xeon)."]}}